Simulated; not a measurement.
{"formula": "SrMn(PO4)2", "space_group": "P-1", "property": "band gap", "method": {"name": "HSE06, without phonons or spin–orbit coupling", "program": "dft", "known_error": "In our tests on 44 magnetic insulators of 3d metals, HSE06 missed the measured gap, mostly an edge of absorption, by 0.7 eV on average, and was usually too wide."}, "notes": ["Coordinates of k are in the reciprocal axes of the conventional cell.", "The remaining notes are on the crystal's structure and ground state.", "r²SCAN+U can choose the wrong magnetic order, or give one to a crystal that really has none."], "caution": "The crystal's structure or ground state is in some doubt; see the notes after the results.", "structure": {"cell": {"a": 5.43, "b": 6.802, "c": 8.954, "alpha": 109.1, "beta": 99.92, "gamma": 98.91}, "sites": [["Sr", "2i", 0.2825, 0.2519, 0.0404], ["Mn", "2i", 0.3489, 0.6533, 0.438], ["P", "2i", 0.1338, 0.4655, 0.6927], ["P", "2i", 0.3795, 0.9546, 0.2465], ["O", "2i", 0.0452, 0.7489, 0.4372], ["O", "2i", 0.0784, 0.4029, 0.3002], ["O", "2i", 0.1258, 0.9389, 0.1388], ["O", "2i", 0.2561, 0.476, 0.8588], ["O", "2i", 0.3583, 0.5316, 0.614], ["O", "2i", 0.3887, 0.7307, 0.2642], ["O", "2i", 0.4024, -0.0174, 0.8243], ["O", "2i", 0.4029, 0.1188, 0.4201]], "relaxed_in": "r²SCAN+U (U = 1.7 eV on Mn)", "starting_structure": "a calculated one from the Materials Project"}, "values": {"band_gap_eV": 2.15, "gap_type": "direct", "valence_top_at": "zone-boundary point k = (0, 0.5, 0)", "conduction_bottom_at": "zone-boundary point k = (0, 0.5, 0)", "least_direct_gap_eV": 2.15, "sizes_of_the_largest_moments_within_atomic_spheres_μB": {"Mn": 2.65}}, "ground_state": {"method": "r²SCAN+U", "program": "dft", "energy_above_hull_meV_per_atom": 100, "band_gap_eV": 1.06, "magnetic_order": "ferromagnetic", "kind_of_order_is_decided_in_this_method": false}, "notes_on_the_results": {"notes": ["Both edges belong to the majority spin.", "The remaining notes are on the crystal's structure and ground state.", "The crystal's relaxation moved far from the starting structure.", "The crystal lies 100 meV per atom above another structure of this formula, one from OQMD in space group C2/m.", "The magnetic order is undecided, since the lowest states are too close to rank with confidence."]}, "run_times": {"this_property": ["HSE06 single point with band energies (24 atoms, 30 k-points, bands at 7 k-points, spin-polarised): 93 s on 16 vCPUs (Intel Xeon)."]}}